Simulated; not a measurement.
{"formula": "ZnAl", "space_group": "R-3m", "property": "optical response and colour of a metal", "method": {"name": "r²SCAN", "program": "dft", "known_error": "In our tests on 21 metals, its reflectance near 633 nm missed the measured one by 4 percentage points in the median, but by 19 to 28 in copper, TiN and AuAl₂, and in an earlier test by 38 in VN."}, "notes": ["The spectrum is that of independent particles, without local fields or spin–orbit coupling. The free electrons' damping isn't calculated, but taken as 0.1 eV. The transitions between bands are smeared by 0.1 eV, and their lifetimes, which would smooth peaks and dips, are left out.", "A reflectance is a flat surface's at normal incidence, and the colour is that of its mirror reflection in daylight. They and ε are means over polarisations. The film is free-standing and has that mean ε, and the sunlight is AM1.5G. The sphere is far smaller than the wavelength, and a value for a range is a mean over photon energy. The dip is the lowest clear local minimum from 390 to 750 nm, and its place is only rough.", "The lowest plasmon is taken as the first energy at which ε₁ rises through zero with an ε₂ under 2, or under 5 if that zero is sharp. The strongest peak of energy loss can lie far higher. Over 8 eV ε₁ often grazes zero, so the plasmon can be many eV wide, and another zero could have counted. Its energy hasn't been tested against measurement."], "caution": "The crystal's structure or ground state is in some doubt; see the notes after the results.", "structure": {"cell": {"a": 2.806, "c": 26.819}, "sites": [["Zn", "6c", 0, 0, 0.1263], ["Al", "6c", 0, 0, 0.3762]], "relaxed_in": "r²SCAN", "starting_structure": "a calculated one from the Alexandria database"}, "values": {"unscreened_plasma_energy_of_free_electrons_eV": 10.44, "least_unscreened_plasma_energy_over_polarisations_eV": 10.11, "polarisation_of_plasmon_and_onset": "none, as they are those of the mean ε", "lowest_plasmon_eV": 14.29, "interband_onset_eV": null, "reflectance_percent": {"450 nm": 87, "550 nm": 86, "633 nm": 84, "650 nm": 83}, "permittivity_at_633_nm": {"ε1": -43, "ε2": 35}, "dip_in_reflectance": {"wavelength_nm": 670, "reflectance_percent": 83}, "interband_ε2": {"0.5 eV": 115, "0.75 eV": 72, "1 eV": 49, "1.25 eV": 40, "1.5 eV": 43, "2 eV": 32, "3 eV": 8.1, "5 eV": 1.5}, "plasmonic_quality_−ε1/ε2_at_633_nm": 1.2, "colour_CIELAB": {"L*": 94, "a*": 0, "b*": -1, "C*": 1}, "sunlight_absorbed_by_an_opaque_piece_percent": 13, "daylight_through_a_10_nm_film_percent": 8, "width_of_hyperbolic_range_eV": 0.0, "absorption_of_a_small_sphere_in_water_um2_per_um3": {"400 to 700 nm": 3.6, "700 to 1350 nm": 1.3}, "mean_interband_ε2_from_800_to_2500_nm": 57}, "ground_state": {"method": "r²SCAN", "program": "dft", "energy_above_hull_meV_per_atom": 24, "magnetic_order": "none"}, "notes_on_the_results": {"notes": ["The free electrons' plasma energy is 10.44 eV (10.1 across c and 11.1 along c). With the transitions between bands, the lowest plasmon lies at 14.29 eV, where the mean ε₁ rises through zero and ε₂, with the free electrons' part, is 0.39.", "The mean ε₂ of the transitions between bands is already over 1 at 0.3 eV, the lowest energy that is looked at, so no onset is given. A clear window, in which it stays under 1 just above the plasmon, is looked for only where the plasmon lies under 5 eV.", "At 633 nm, depending on the polarisation, it reflects 85% across c and 81% along c, a contrast of 4 points.", "The absorption of a small sphere of it in water has no strong, clear peak between 0.5 and 5 eV, but rises to 35 μm² per μm³ by 5 eV. The sphere's plasmon needs ε₁ near −3.5 and a small ε₂.", "The remaining notes are on the crystal's structure and ground state.", "Learned potentials relaxed some other structures of this formula and put them higher, and DFT didn't calculate them, so one may still be lower."]}, "run_times": {"this_property": ["r²SCAN single point with independent-particle optics (4 atoms, 1,024 k-points, 37 bands, k·p interpolation between the k-points): 28 s on 4 vCPUs (AMD EPYC)."]}}